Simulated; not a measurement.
{"material": "amorphous Sn₆₂Ge₁₆In₁₁Zn₁₁ oxide", "nominal_atomic_percent": {"Ge": 5.64, "In": 3.88, "O": 64.73, "Sn": 21.87, "Zn": 3.88}, "how_its_cells_were_made": "The learned potential PET-MAD-S 1.6 cooled 6 melts of about 101 atoms (starting temperature 3000 to 3400 K) at 66 to 75 K/ps, with its pressure corrected to DFT's, to 45% of their starting temperature, and then to 300 K in a few ps. VASP, in r²SCAN+rVV10 without spin, then relaxed each glass's atoms and volume at 0 K. Springs kept the hot anions from pairing. So fast a quench leaves more disorder than a real glass has, and the composition may really crystallise or unmix.", "cell": "Number 3 of 6. One cell's values scatter about the glass's.", "atoms_in_the_cell": {"Ge": 6, "In": 4, "O": 66, "Sn": 22, "Zn": 4}, "structure": {"method": "A learned potential's quench, last relaxed in r²SCAN+rVV10 by our DFT code.", "cubic_cell_side_angstrom": 11.024, "positions_angstrom": {"Ge": [[3.86, 7.16, 4.7], [3.04, 5.94, 7.52], [5.03, 7.28, 9.33], [6.31, 5.9, 2.64], [5.66, 9.8, 5.23], [0.24, 6.87, 7.39]], "In": [[3.22, 8.14, 0.94], [4.71, 1.89, 3.25], [6.76, 6.84, 5.64], [0.8, 9.7, 5.9]], "O": [[9.29, 10.25, 2.99], [3.24, 6.06, 1.4], [10.96, 1.54, 1.92], [10.02, 2.13, 5.31], [3.63, 3.2, 1.9], [4.84, 8.21, 5.72], [2.12, 2.47, 8.38], [2.83, 8.05, 3.7], [8.09, 1.75, 7.16], [5.77, 2.63, 7.54], [4.77, 2.91, 10.41], [10.24, 4.57, 3.92], [0.87, 3.97, 1.86], [8.57, 1.13, 0.49], [9.36, 7.82, 1.57], [0.87, 0.46, 7.14], [6.31, 7.45, 8.18], [10.01, 8.05, 4.14], [4.88, 8.6, 10.51], [8.36, 7.83, 6.5], [10.33, 7.71, 8.63], [1.77, 9.48, 1.69], [5.19, 6.13, 4.04], [9.15, 4.81, 1.45], [6.9, 8.75, 4.39], [9.83, 0.44, 9.08], [10.91, 5.43, 10.24], [3.76, 4.42, 7.83], [3.61, 0.29, 0.06], [4.35, 9.53, 1.99], [7.12, 9.9, 1.17], [7.75, 6.03, 3.69], [10.57, 10.0, 0.33], [6.38, 10.35, 6.68], [0.8, 10.09, 3.9], [4.79, 10.84, 4.14], [3.93, 0.59, 8.1], [2.76, 10.48, 5.57], [1.39, 7.98, 6.77], [2.75, 1.07, 3.02], [5.91, 2.85, 4.68], [6.22, 7.29, 1.62], [8.36, 2.38, 3.04], [3.56, 7.35, 8.36], [9.78, 10.33, 6.24], [7.49, 0.3, 4.38], [8.14, 8.95, 9.81], [7.55, 3.47, 9.82], [10.47, 6.02, 6.11], [3.31, 2.57, 5.46], [1.51, 1.63, 10.8], [1.34, 5.57, 7.99], [3.19, 5.89, 5.73], [8.18, 4.02, 5.87], [5.94, 4.48, 1.72], [10.34, 2.99, 10.37], [10.68, 3.22, 7.64], [8.05, 6.49, 10.41], [6.03, 1.19, 1.68], [6.09, 5.17, 6.69], [8.71, 5.28, 8.3], [2.32, 4.37, 10.58], [6.28, 0.43, 9.87], [0.48, 6.78, 2.3], [5.15, 5.77, 10.15], [1.61, 7.48, 10.74]], "Sn": [[7.84, 2.15, 5.06], [0.87, 3.82, 9.24], [10.91, 9.14, 2.33], [4.74, 3.74, 6.21], [8.28, 7.39, 8.49], [8.7, 9.45, 4.86], [5.3, 10.47, 0.48], [2.67, 1.13, 6.67], [7.69, 8.08, 0.57], [10.17, 4.11, 5.89], [4.29, 4.57, 0.46], [9.67, 6.37, 3.04], [9.02, 4.71, 10.41], [7.36, 3.83, 7.81], [10.04, 1.16, 7.21], [3.38, 1.67, 9.72], [1.28, 5.74, 0.76], [1.91, 2.23, 1.66], [7.89, 0.46, 2.29], [10.03, 3.27, 2.39], [10.53, 0.99, 10.92], [2.85, 10.11, 3.41]], "Zn": [[5.93, 0.67, 7.9], [8.12, 10.86, 9.82], [6.56, 2.19, 10.89], [0.12, 8.54, 10.25]]}}, "density": {"method": "The volume that VASP's r²SCAN+rVV10 gave after the learned potential's quench.", "known_error": "It was 4% from the measured density (root mean square) in 45 oxide glasses and dense films.", "g_per_cm3": 5.98}, "thermal_conductivity": {"method": "Calculated by the harmonic theory of Allen and Feldman, in r²SCAN+rVV10 without spin, by our plane-wave PAW DFT code. That relaxed the cell's atoms again at its volume, to 0.003 eV/Å, and found its force constants by perturbation theory, at 500 eV and Γ. They were interpolated to 4×4×4 wavevectors, with the long-ranged forces of the Born charges. A mode's diffusivity sums its couplings to the others by the heat flux, and we gave that sum's delta function a Gaussian's standard deviation of 1.1 meV, which is four spacings of the lower half of the modes. The modes have Bose–Einstein statistics, and the structure is frozen at every temperature. Anharmonicity, the long free paths of sound waves, any electrons' heat and a film's interfaces are left out.", "known_error": "It usually reads low, and it failed its check on films. For about 55 bulk oxide glasses at room temperature, it gave a median 0.8 of the measured value, and 0.65 to 1.1 for eight in ten. About a quarter of those were measured as diffusivities, which we multiplied by our own heat capacities. For 19 oxide and nitride films the median was 0.8 too, but that range was 0.5 to 1.6, and it predicted the changes between one laboratory's films no better than assuming none. In–Zn and In–Ga–Zn oxides read 0.45 to 0.75, and no oxide of Hf or Zr could be checked. Other temperatures are nearly unchecked, and the cold values can be much lower still, as Si₃N₄'s was at 100 K.", "at_300_k_w_per_m_k": 0.705, "along_x_y_and_z_at_300_k_w_per_m_k": [0.724, 0.719, 0.673], "by_temperature_w_per_m_k": {"100 K": 0.393, "150 K": 0.518, "200 K": 0.604, "250 K": 0.663, "300 K": 0.705, "400 K": 0.757, "500 K": 0.785, "600 K": 0.802}}, "dielectric_response": {"method": "Perturbation theory in r²SCAN+rVV10 by our DFT code, on a shifted 2×2×2 mesh, with the ions' part from the harmonic modes at Γ. One soft mode can dominate that part in a cell.", "known_error": "These weren't themselves checked against measurements. In 356 oxide cells both constants were a median 2% above those of a method in VASP, whose static constant erred by about 25% against measured oxides. That one was 1.6 to 1.8 times too high for five of nine films with much La or Zr, and only 0.4 to 0.6 of the four highest measured constants, those of Nb₂O₅, SrTa₂O₆, LaLuO₃ and a bismuth borate.", "electronic_dielectric_constant": 3.98, "static_dielectric_constant": 12.3, "mean_born_charges_e": {"Ge": 3.44, "In": 3.33, "O": -1.99, "Sn": 4.01, "Zn": 2.24}}, "run_times": ["r²SCAN+rVV10 relaxation, perturbation theory with a field and Allen–Feldman sums in our DFT code (102 atoms): 717 s on 16 vCPUs (AMD EPYC)."]}